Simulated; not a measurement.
{"material": "amorphous Bi₆₃Zr₂₀Ta₁₇ oxide", "family": "optical oxide films and glasses", "design": {"base": "Bi", "second": "Zr", "second_percent": 20, "third": "Ta", "third_percent": 17, "fourth": null, "fourth_percent": 0}, "nominal_atomic_percent": {"Bi": 22.74, "O": 63.9, "Ta": 6.14, "Zr": 7.22}, "method": "One cell of this glass, which learned potentials quenched from the melt and DFT then relaxed. One cell's values scatter about the glass's. Springs kept the hot anions from pairing. So fast a quench leaves more disorder than a real glass has, and the composition may really crystallise or unmix. VASP then calculated the cells in r²SCAN+rVV10 at one k-point, without spin. A cell counts as relaxed if no force is over 0.15 eV/Å. A learned potential proposes how the ions follow a strain or a field, and directions in which it slides are pinned. That can leave one cell's modulus a fifth too high. The moduli are Voigt's averages, an upper bound. Neighbours are counted within 1.32 times the cation's usual distance to its three nearest anions, and their means are over the cations. The mean bond length averages each kind of bond's median. The formation energy is from the elements' crystals and molecules, whose runs had their own cutoff and k-meshes, with no correction. The electrons' responses are plain r²SCAN's. The spectrum is of independent electrons on a finer mesh, with the empty bands raised by HSE06's shift. Tauc's line is fitted where α is 30,000 to 200,000 per cm, and no gap is given where it ends well below the cells' lowest transitions. The index is at 633 nm, from ε∞ in a finite field, with that spectrum's dispersion.", "check_against_measurements": {"summary": "Against measurements on dense films and bulk glasses of oxides and oxynitrides, this method's mean error, and its root-mean-square error in a change, were: density 1% low and 5% (45 cases); Young's modulus 18% low and 21% (29 cases); index 1% high and 3% (34 cases); dielectric constant κ 3% low and 37% (76 cases); Tauc gap 13% low and 23% (31 cases, and 1 with no value). Over amorphous materials of all sorts, they were 1% high and 2% for 50 bond lengths, and 1% high and 13% for 53 coordination numbers. No formation energy or thermal conductivity was compared.", "properties": {"density": {"bar": "met", "least_change_taken_as_resolved": "12%"}, "Young's modulus": {"bar": "missed, with an error in a change of 21% (23% among films), against a bar of 11% and 64% for predicting no change", "least_change_taken_as_resolved": "26%"}, "refractive index": {"bar": "missed, with an error in a change of 4.1% among films, against a bar of 3.5% and 19% for predicting no change", "least_change_taken_as_resolved": "7%"}, "dielectric constant κ": {"bar": "missed, with an error in a change of 37% (45% among films), against a bar of 15% and 90% for predicting no change", "least_change_taken_as_resolved": "57%"}, "Tauc gap": {"bar": "missed, with an error in a change of 23%, against a bar of 9% and 39% for predicting no change", "least_change_taken_as_resolved": "26%"}, "mean bond length": {"bar": "missed, with an error in a change of 2.7% among films, against a bar of 2% and 22% for predicting no change", "least_change_taken_as_resolved": "4%"}, "mean coordination number": {"bar": "missed, with an error in a change of 13% (15% among films), against a bar of 10% and 69% for predicting no change", "least_change_taken_as_resolved": "17%"}}}, "atoms_in_the_cell": {"Bi": 22, "O": 62, "Ta": 6, "Zr": 7}, "density_g_per_cm3": 8.03, "youngs_modulus_gpa": 63.714, "mean_coordination": 5.571, "mean_bond_length_angstrom": 2.202, "formation_energy_ev_per_atom": -2.201, "bulk_modulus_gpa": 54.635, "shear_modulus_gpa": 24.4, "hse06_gap_between_levels_at_gamma_ev": 3.737, "failures": ["It gave no response to a field. The electrons didn't reach self-consistency."], "structure_from_the_learned_potential": {"cubic_cell_side_angstrom": 11.662, "positions_angstrom": {"Bi": [[8.369, 5.53, 1.307], [5.096, 4.726, 0.135], [10.49, 8.293, 10.254], [5.936, 1.445, 2.022], [11.032, 6.321, 7.528], [7.806, 0.51, 10.019], [11.557, 0.446, 10.274], [9.693, 10.17, 1.75], [4.278, 6.047, 8.755], [7.998, 5.391, 9.205], [10.96, 10.378, 7.023], [6.186, 3.921, 4.365], [10.93, 4.483, 4.537], [7.458, 9.063, 8.053], [0.819, 8.875, 4.359], [3.954, 0.049, 9.757], [3.522, 10.547, 5.914], [6.878, 0.873, 6.522], [4.342, 6.942, 2.91], [9.35, 1.324, 3.842], [1.954, 3.33, 9.673], [1.639, 11.658, 2.205]], "O": [[1.74, 1.566, 3.644], [0.874, 11.375, 5.79], [8.77, 2.165, 6.239], [11.448, 0.91, 1.251], [2.663, 9.28, 10.495], [5.962, 9.6, 0.855], [11.562, 10.325, 2.921], [5.402, 8.887, 3.758], [3.194, 7.782, 8.055], [11.414, 4.937, 1.144], [7.553, 8.382, 5.538], [0.664, 5.512, 5.988], [2.745, 3.262, 5.25], [2.881, 10.665, 8.247], [7.922, 11.35, 8.065], [5.757, 3.226, 6.314], [0.704, 7.625, 9.54], [11.146, 1.134, 8.188], [4.977, 1.229, 8.321], [7.196, 4.628, 10.965], [6.33, 5.204, 1.82], [11.313, 2.706, 5.773], [8.749, 0.265, 2.098], [6.983, 7.295, 9.458], [11.484, 7.06, 3.347], [8.615, 6.16, 3.309], [4.112, 0.282, 1.498], [4.384, 3.153, 1.348], [3.387, 8.579, 1.621], [8.686, 2.267, 8.987], [6.995, 9.792, 10.07], [3.606, 5.078, 6.98], [8.102, 11.339, 5.114], [1.942, 2.565, 7.665], [10.305, 3.047, 2.623], [11.184, 2.715, 10.93], [9.579, 11.328, 10.615], [8.45, 9.249, 3.272], [4.074, 4.85, 3.825], [4.003, 3.68, 9.158], [9.59, 6.168, 5.983], [7.949, 7.529, 0.527], [0.922, 8.911, 6.958], [7.525, 2.328, 3.619], [9.757, 6.281, 9.899], [1.696, 2.938, 1.341], [9.548, 8.657, 8.306], [2.843, 5.965, 10.292], [2.967, 10.523, 3.697], [5.771, 10.534, 5.983], [2.371, 1.329, 10.233], [2.738, 5.956, 1.522], [2.811, 7.15, 4.374], [1.322, 4.686, 3.486], [4.929, 7.311, 11.363], [0.181, 10.168, 9.133], [10.436, 4.288, 7.962], [4.896, 2.296, 3.681], [10.551, 8.88, 5.262], [6.121, 11.245, 3.213], [3.453, 0.955, 6.098], [0.796, 7.545, 0.735]], "Ta": [[1.885, 8.98, 8.69], [9.963, 2.513, 7.636], [0.842, 6.124, 2.001], [6.52, 8.329, 11.284], [6.93, 9.92, 4.437], [11.52, 2.806, 1.103]], "Zr": [[4.54, 10.15, 2.285], [3.02, 3.185, 2.988], [2.68, 7.587, 11.554], [4.024, 2.765, 7.215], [9.123, 7.58, 4.586], [2.563, 5.343, 5.307], [1.441, 1.65, 5.783]]}}, "structure_relaxed_by_dft": {"cubic_cell_side_angstrom": 11.479, "positions_angstrom": {"Bi": [[8.487, 5.258, 1.521], [5.331, 4.612, 11.471], [10.258, 8.085, 10.424], [5.811, 1.483, 1.885], [11.072, 6.375, 7.615], [7.736, 0.297, 9.831], [0.009, 0.438, 10.155], [9.385, 10.022, 1.61], [4.287, 6.011, 8.466], [8.12, 5.123, 9.216], [10.622, 10.147, 7.1], [6.092, 3.98, 4.205], [10.523, 4.684, 4.662], [7.309, 8.727, 7.891], [0.781, 9.179, 4.373], [4.059, 11.391, 9.617], [3.654, 10.304, 5.784], [6.98, 1.04, 6.56], [4.266, 6.88, 2.641], [9.147, 1.427, 3.529], [2.121, 3.257, 9.647], [1.43, 0.196, 1.986]], "O": [[1.662, 1.606, 3.542], [0.815, 11.049, 5.696], [8.708, 2.401, 5.929], [10.922, 1.233, 1.53], [3.182, 8.792, 10.087], [5.852, 9.519, 0.904], [11.271, 10.354, 2.843], [5.112, 8.873, 3.819], [2.864, 7.393, 7.566], [11.329, 5.025, 1.231], [7.405, 8.335, 5.499], [0.66, 5.415, 5.988], [2.705, 3.224, 5.174], [3.084, 10.309, 7.983], [8.033, 10.809, 7.946], [5.796, 2.933, 6.119], [0.923, 7.558, 9.769], [10.976, 1.044, 8.159], [5.035, 1.18, 8.217], [7.606, 4.221, 11.029], [6.389, 4.809, 1.892], [11.216, 2.584, 5.861], [8.295, 0.263, 1.936], [6.912, 6.976, 9.567], [10.934, 6.779, 3.527], [8.43, 5.731, 3.689], [3.904, 0.336, 1.348], [4.157, 3.229, 1.085], [3.266, 8.497, 1.425], [8.373, 1.955, 8.497], [6.489, 9.605, 9.786], [3.844, 4.943, 6.665], [8.026, 11.289, 4.846], [1.996, 2.53, 7.598], [9.503, 3.385, 2.069], [10.951, 2.755, 10.608], [9.504, 10.904, 10.55], [8.14, 8.997, 3.147], [3.947, 4.878, 3.672], [4.139, 3.678, 8.945], [9.576, 6.248, 6.075], [8.206, 8.032, 0.333], [0.625, 8.501, 7.023], [7.264, 2.335, 3.453], [9.817, 6.062, 10.03], [1.536, 2.86, 1.175], [9.461, 8.342, 8.349], [2.963, 5.758, 10.115], [2.646, 10.428, 3.485], [5.795, 10.418, 6.026], [2.36, 1.136, 10.028], [2.649, 5.851, 1.404], [2.29, 6.948, 3.808], [1.222, 4.542, 3.48], [5.144, 6.913, 0.239], [0.482, 10.071, 9.05], [10.166, 4.218, 7.962], [4.711, 2.387, 3.468], [10.206, 9.014, 5.173], [5.836, 11.191, 3.211], [3.444, 0.883, 5.98], [0.691, 7.611, 1.009]], "Ta": [[1.944, 8.776, 8.559], [9.927, 2.481, 7.391], [0.879, 6.212, 2.304], [6.468, 8.234, 11.17], [6.782, 9.886, 4.347], [11.148, 3.036, 0.944]], "Zr": [[4.306, 10.065, 2.213], [2.903, 3.228, 2.775], [2.445, 7.34, 11.328], [4.033, 2.715, 7.056], [8.979, 7.538, 4.529], [2.506, 5.273, 5.172], [1.477, 1.571, 5.645]]}}, "run_times": ["melt and quench on the learned potential PET-MAD-S 1.6 (with VASP's single points, to correct its pressure), 6 runs (97 atoms): 6,474 to 9,717 s each on 4 vCPUs (AMD EPYC).", "r²SCAN+rVV10 relaxation in VASP, 6 runs (97 atoms): 416 to 3,097 s each on 16 vCPUs (AMD EPYC, Intel Xeon).", "r²SCAN response to a field in VASP, 3 runs (97 atoms): 1,937 to 8,242 s each on 16 vCPUs (AMD EPYC).", "r²SCAN response to a field in VASP (again, by damped steps, as the Born charges had missed their sum rule), 2 runs (97 atoms): 3,570 to 5,684 s each on 16 vCPUs (AMD EPYC).", "r²SCAN+rVV10 elastic constants in VASP, 6 runs (97 atoms): 880 to 1,597 s each on 16 vCPUs (AMD EPYC).", "HSE06 levels in VASP, 4 runs (97 atoms): 294 to 381 s each on 16 vCPUs (AMD EPYC).", "r²SCAN optical spectrum in VASP, 4 runs (97 atoms): 549 to 1,015 s each on 16 vCPUs (AMD EPYC).", "r²SCAN response to a field in VASP (again, by damped steps, as the Born charges had missed their sum rule), with no result: 6,124 s on 16 vCPUs (AMD EPYC).", "r²SCAN response to a field in VASP, with no result: 9,986 s on 16 vCPUs (AMD EPYC)."]}